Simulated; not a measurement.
{"formula": "CsLi2YI6", "space_group": "P1", "property": "Bader charges", "method": {"name": "r²SCAN+rVV10, with Bader's analysis of the density", "program": "our DFT code", "known_error": "In our tests on over 100 crystals, our DFT code's and VASP's mean charges of an element differed by 0.01 e in the median, and by about 0.3 e at most, in perchlorates, where our DFT code's match a calculation with all the electrons."}, "notes": ["Sites are numbered by element in the order of the structure's list, and are given only where an element's atoms differ by 0.05 e or more.", "A Bader charge is not an oxidation state: in a salt it's usually smaller, and in an alloy it also counts how the atoms share the space.", "Our own script averages the atoms' charges, and gives any maximum of the density on a bond between two like atoms of a non-metal or metalloid to those atoms.", "The values leave out spin–orbit coupling.", "The remaining notes are on the crystal's structure and ground state.", "The gap of a halide in r²SCAN+rVV10 is typically 25 to 35% too narrow, by our tests.", "With spin–orbit coupling a gap in r²SCAN+rVV10 is usually too narrow, so it needn't be nearer the real one than the gap without."], "structure": {"cell": {"a": 7.689, "b": 8, "c": 8.438, "alpha": 102.04, "beta": 103.85, "gamma": 116.3}, "sites": [["Cs", "1a", 0, 0, 0], ["Li", "1a", 0.1125, 0.6496, 0.5946], ["Li", "1a", 0.5355, 0.713, 0.3157], ["Y", "1a", 0.4368, 0.2297, 0.654], ["I", "1a", 0.2835, 0.4452, 0.441], ["I", "1a", 0.4498, 0.4892, 0.9774], ["I", "1a", 0.4544, 1.013, 0.3265], ["I", "1a", 0.4792, 0.9713, 0.8479], ["I", "1a", 0.9022, 0.4802, 0.7901], ["I", "1a", 0.9621, 0.8978, 0.5076]], "relaxed_in": "r²SCAN+rVV10", "starting_structure": "a calculated one from the Alexandria database"}, "values": {"mean_charges_e": {"Cs": 0.84, "Li": 0.9, "Y": 1.99, "I": -0.77}, "charges_of_unlike_sites_e": {"I1": -0.81, "I2": -0.76, "I3": -0.76, "I4": -0.74, "I5": -0.75, "I6": -0.81}, "mean_basin_volumes_Å3": {"Cs": 41.3, "Li": 4.3, "Y": 16.1, "I": 55.5}}, "ground_state": {"method": "r²SCAN+rVV10", "program": "our DFT code", "energy_above_hull_meV_per_atom": 53, "magnetic_order": "none"}, "notes_on_the_results": {"notes": ["The basins leave out 5% of the cell, where the density is under 0.001 electrons per bohr³."]}, "run_times": {"this_property": ["Our DFT code, r²SCAN+rVV10 single point with Bader charges (10 atoms, 120 k-points): 42 s on 16 vCPUs (Intel Xeon)."]}}